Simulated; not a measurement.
{"formula": "K2Cd2O3", "space_group": "P2_1/c", "property": "band gap", "method": {"name": "HSE06, without phonons or spin–orbit coupling, but for the values that name the coupling", "program": "dft", "known_error": "In our tests on 31 oxides and halides of Zn, Cd, Ga, In, Ge, Sn or Sb, HSE06's gap was nearly always narrower than the measured one, by 0.55 eV on average."}, "values": {"band_gap_eV": 1.93, "gap_type": "direct", "valence_top_at": "Γ", "conduction_bottom_at": "Γ", "least_direct_gap_eV": 1.93, "band_gap_with_spin_orbit_eV": 1.93}, "structure": {"cell": {"a": 6.423, "b": 6.629, "c": 6.768, "beta": 117.88}, "sites": [["K", "4e", 0.1596, 0.1546, 0.4118], ["Cd", "4e", 0.3386, 0.6262, 0.5773], ["O", "2a", 0, 0, 0], ["O", "4e", 0.3704, 0.5986, 0.2626]], "relaxed_in": "r²SCAN", "starting_structure": "a measured one from the Crystallography Open Database"}, "ground_state": {"method": "r²SCAN", "program": "dft", "energy_above_hull_meV_per_atom": 0, "band_gap_eV": 1.07, "magnetic_order": "none"}, "notes_on_the_results": {"notes": ["Spin–orbit coupling doesn't change the gap in r²SCAN on this structure, and so is taken not to change HSE06's."]}, "run_times": {"this_property": ["HSE06 single point with band energies (14 atoms, 72 k-points, bands at 4 k-points): 54 s on 16 vCPUs (AMD EPYC).", "r²SCAN+SOC single point with band energies (14 atoms, 36 k-points, with a search for the band edges over many further k-points): 15 s on 16 vCPUs (AMD EPYC).", "Together these used 18 vCPU-minutes.", "Of these, the runs added for a study of the band edges with spin–orbit coupling (methods run: r²SCAN+SOC) used 4.0 vCPU-minutes.", "A calculation may also rest on runs that weren't added for it."]}}